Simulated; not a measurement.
{"reaction": "BMe2(vinyl) → BHMe2 + C2H2", "what": "β-Hydride elimination from vinyl in dimethyl(vinyl)borane, in the gas", "ligands": {"Me": "methyl", "vinyl": "vinyl"}, "about": "Each species is calculated as one uncharged molecule in vacuum, in its lowest form found, whatever its form in a real solid, liquid or vapour. Molecules are chosen to fill series, and some have never been made.", "series": ["β-Hydride elimination from vinyl in MMe2(vinyl), in the gas", "β-Hydride elimination from X in BMe2X, in the gas", "β-Hydride elimination from vinyl in B(vinyl)Z2, in the gas"], "method": {"program": "The DFT code, in Gaussian basis sets, with all electrons and scalar relativity (X2C).", "structures": "Shapes, conformers and spins were searched with the learned potential OrbMol-v2. The lowest few of each spin were then relaxed in PBE0-D3(BJ), which also gave the harmonic vibrations. That used x2c-TZVPPall on C and H, and the energies' basis on other atoms.", "energies": "Single points on those structures, each with a search for lower electronic states, in x2c-TZVPPall (quadruple zeta from K on) with added diffuse functions, and with no counterpoise correction. Open shells are unrestricted, and so is a singlet where that lowers it. Each species has the spin that is lowest in ωB97M-V, which is the main method. ωB97M(2) is a double hybrid.", "CCSD(T)": "On restricted Hartree–Fock orbitals, in x2c-TZVPPall, plus MP2's change on going to x2c-QZVPPall with added diffuse functions. Hf to Hg instead have cc-pwCVTZ-PP and cc-pwCVQZ-PP, with core potentials. The valence is correlated, with any shells just under it, and the rest is frozen. It isn't extrapolated to a complete basis.", "thermal_terms": "An ideal gas at 1 bar, of rigid rotors with PBE0-D3(BJ)'s unscaled harmonic vibrations. The entropy of modes under about 100 cm⁻¹ is damped by Grimme's formula. Only one conformer counts, so entropies and free energies of floppy molecules are rough. All the methods share these terms, and the spin–orbit shift.", "charges_and_bond_orders": "Intrinsic charges and spin populations come from the DFT code's own form of intrinsic atomic orbitals, and bond orders are Wiberg–Mayer indices in similar orbitals.", "spin_orbit_coupling": "Only degenerate radicals' first-order lowering is counted, from their PBE0 orbitals, or for a free atom from the DFT code's built-in PBE atom."}, "check_against_measurements": "This kind of step is unchecked, as the check had no such case. On 16 measured enthalpies of reductive elimination (of H2, CH4, SiH4 or a halogen, mostly from groups 13 and 14), ωB97M-V is off by a mean of 11 kJ/mol (3.7%), and passes the marks that were set beforehand.", "check_of_the_search": "Of 139 random reactions that were searched again, with 2.5 times the effort and other random starts, 0 of 263 species and 2 of 32 saddles came out over 4 kJ/mol lower. The largest fall in a barrier was 41 kJ/mol (13%). The reaction enthalpies moved by a mean of 0.1 kJ/mol (0.04%). That leaves out 1 whose repeat hadn't ended.", "products_less_reactants": {"enthalpy_at_298_K_kJ_per_mol": {"ωB97M-V": 198.4, "PBE0-D3(BJ)": 219.8, "r²SCAN-D4": 210.6, "ωB97M(2)": 195.1, "CCSD(T)": 192.7}, "agreement": "The 5 values agree on its sign. They span 27 kJ/mol, or 14% of ωB97M-V's.", "its_parts_kJ_per_mol": {"ωB97M-V electronic energy": 215.0, "spin–orbit shift": 0.0, "PBE0-D3(BJ) zero-point energy": -20.5, "heating to 298 K": 3.9}, "PBE0-D3(BJ)_entropy_at_298_K_J_per_mol_K": 145, "ωB97M-V_Gibbs_energy_at_1_bar_kJ_per_mol": {"298 K": 155, "500 K": 124, "700 K": 93}, "D3(BJ)_dispersion's_part_of_PBE0's_value_kJ_per_mol": 8.3}, "barrier": {"path": "One step, in the reactant's spin, in which a hydrogen moves from the ligand's β carbon to the centre, through a four-membered ring. No other mechanism was searched, and one may be faster.", "search": "It's the lowest found in 16 tries with the learned potential OrbMol-v2, refined in PBE0-D3(BJ). It was followed downhill to both sides in PBE0-D3(BJ) too.", "check_against_measurements": "This reaction counts as unchecked, as the check had too few cases like it. A check on 9 measured activation energies (of β-hydride elimination from alkyls of B, Al and Ga, and of the decay of SiH4, Si2H6 and GeH4) missed its marks, as only 5 gave a saddle in PBE0. With ωB97M-V added for such saddles, 9 of the same cases give one, and ωB97M-V is off by a mean of 10 kJ/mol (6.3%), and most on Si2H6, whose saddle lies under its products. Its changes between like molecules are 83% off, and too few are clear for a verdict.", "from_the_separate_reactants_to_the_saddle_without_tunnelling": {"enthalpy_at_298_K_kJ_per_mol": {"ωB97M-V": 217.8, "PBE0-D3(BJ)": 221.7, "r²SCAN-D4": 217.6, "ωB97M(2)": 218.4, "CCSD(T)": 218.5}, "agreement": "The 5 values agree on its sign. They span 4 kJ/mol, or 2% of ωB97M-V's.", "its_parts_kJ_per_mol": {"ωB97M-V electronic energy": 230.6, "spin–orbit shift": 0.0, "PBE0-D3(BJ) zero-point energy": -11.6, "heating to 298 K": -1.3}, "PBE0-D3(BJ)_entropy_at_298_K_J_per_mol_K": -14, "ωB97M-V_Gibbs_energy_at_1_bar_kJ_per_mol": {"298 K": 222, "500 K": 222, "700 K": 222}, "D3(BJ)_dispersion's_part_of_PBE0's_value_kJ_per_mol": -1.7}, "saddle_in_PBE0-D3(BJ)": {"imaginary_wavenumber_cm⁻¹": 160, "breaking": [{"bond": "C–H", "length_Å": 1.996, "order": 0.07}, {"bond": "B–C", "length_Å": 1.839, "order": 0.46}], "forming": [{"bond": "B–H", "length_Å": 1.227, "order": 0.82}], "moving_hydrogen's_intrinsic_charge_e": 0.04, "centre's_intrinsic_charge_e": 0.04, "atoms_Å": "B 0.000 0.000 0.000; C 1.415 0.733 -0.191; H 1.374 1.809 -0.002; H 1.750 0.603 -1.224; H 2.201 0.315 0.447; C -0.106 -1.593 -0.163; H 0.599 -2.135 0.477; H -1.106 -1.984 0.043; H 0.137 -1.865 -1.195; C -1.248 0.831 1.264; C -0.327 0.235 1.795; H -0.861 0.555 -0.674; H -2.104 1.387 0.958; H 0.355 -0.204 2.487"}}, "rates": {"method": "Transition-state theory for this one path, with no tunnelling or recrossing. It's capped where the step or its reverse would outrun the collisions of hard spheres 5 Å across. It's the forward rate alone, in the high-pressure limit, so a small molecule at a reactor's pressure can be far slower, and a surface far faster. The rates aren't checked against measurements, and an error of 10 kJ/mol changes one 8-fold at 300 °C. The methods share their entropies, whose error can be tenfold too, and isn't in the spread.", "200 °C": {"log10_of_the_rate_per_s": {"ωB97M-V": -11.6, "PBE0-D3(BJ)": -12.0, "r²SCAN-D4": -11.5, "ωB97M(2)": -11.6, "CCSD(T)": -11.6}, "spread_across_methods_in_powers_of_ten": 0.4, "in_ωB97M-V": {"set_by": "the saddle", "ΔH_kJ_per_mol": 218, "log10_of_the_prefactor_of_exp(−ΔH/RT)_per_s": 12.5}}, "300 °C": {"log10_of_the_rate_per_s": {"ωB97M-V": -7.2, "PBE0-D3(BJ)": -7.5, "r²SCAN-D4": -7.2, "ωB97M(2)": -7.2, "CCSD(T)": -7.3}, "spread_across_methods_in_powers_of_ten": 0.4, "in_ωB97M-V": {"set_by": "the saddle", "ΔH_kJ_per_mol": 218, "log10_of_the_prefactor_of_exp(−ΔH/RT)_per_s": 12.7}}, "400 °C": {"log10_of_the_rate_per_s": {"ωB97M-V": -4.1, "PBE0-D3(BJ)": -4.4, "r²SCAN-D4": -4.1, "ωB97M(2)": -4.1, "CCSD(T)": -4.2}, "spread_across_methods_in_powers_of_ten": 0.3, "in_ωB97M-V": {"set_by": "the saddle", "ΔH_kJ_per_mol": 218, "log10_of_the_prefactor_of_exp(−ΔH/RT)_per_s": 12.8}}}, "species": [{"species": "BMe2(vinyl)", "name": "dimethyl(vinyl)borane", "formula": "C4H9B", "spin": "singlet", "starts_relaxed": {"by the learned potential": 32, "by DFT, until clearly higher": 1}, "in_PBE0-D3(BJ)": {"bonds_to_the_centre": [{"ligand": "Me", "count": 2, "distances_Å": {"B–C": 1.568}, "bond_order": 1.03, "relaxed_force_constant_N_per_m": 366, "ligand's_intrinsic_charge_e": -0.13}, {"ligand": "vinyl", "count": 1, "distances_Å": {"B–C": 1.558}, "bond_order": 1.03, "relaxed_force_constant_N_per_m": 389, "ligand's_intrinsic_charge_e": -0.09}], "angles_degrees": {"C–B–C": [118, 119, 122]}, "centre's_charge_e": {"intrinsic": 0.36, "Bader": 2.01}, "dipole_moment_D": 0.36, "highest_filled_level_eV": -8.06, "orbital_gap_eV": 6.68, "zero_point_energy_kJ_per_mol": 313.4, "entropy_at_298_K_J_per_mol_K": 344, "strongest_harmonic_infrared_bands_[cm⁻¹,km/mol]": [[1154, 83], [1209, 57], [1323, 54], [1334, 91], [1452, 56]], "atoms_Å": "B 0.000 0.000 0.000; C 1.441 -0.439 -0.436; H 2.228 0.012 0.174; H 1.601 -0.050 -1.452; H 1.597 -1.518 -0.483; C -1.171 -1.040 -0.055; H -0.987 -1.797 0.718; H -2.177 -0.650 0.098; H -1.152 -1.593 -1.000; C -1.395 1.984 0.813; C -0.214 1.474 0.458; H -1.514 3.015 1.132; H -2.298 1.383 0.801; H 0.644 2.144 0.499"}}, {"species": "BHMe2", "name": "dimethylborane", "formula": "C2H7B", "spin": "singlet", "starts_relaxed": {"by the learned potential": 16, "by DFT, until clearly higher": 1}, "in_PBE0-D3(BJ)": {"bonds_to_the_centre": [{"ligand": "H", "count": 1, "distances_Å": {"B–H": 1.204}, "bond_order": 0.96, "relaxed_force_constant_N_per_m": 354, "ligand's_intrinsic_charge_e": 0.0}, {"ligand": "Me", "count": 2, "distances_Å": {"B–C": 1.557}, "bond_order": 1.06, "relaxed_force_constant_N_per_m": 380, "ligand's_intrinsic_charge_e": -0.13}], "angles_degrees": {"C–B–C": [123], "C–B–H": [118]}, "centre's_charge_e": {"intrinsic": 0.25, "Bader": 1.98}, "dipole_moment_D": 0.44, "highest_filled_level_eV": -8.64, "orbital_gap_eV": 8.03, "zero_point_energy_kJ_per_mol": 221.5, "entropy_at_298_K_J_per_mol_K": 289, "strongest_harmonic_infrared_bands_[cm⁻¹,km/mol]": [[982, 35], [1219, 42], [1331, 179], [2558, 161], [3132, 37]], "atoms_Å": "B 0.000 0.000 0.000; H 0.677 -0.490 -0.867; C 0.039 -0.641 1.418; H 0.971 -0.278 1.878; H 0.131 -1.729 1.409; H -0.776 -0.343 2.082; C -0.872 1.241 -0.353; H -1.757 0.836 -0.868; H -1.240 1.805 0.506; H -0.407 1.918 -1.073"}}, {"species": "C2H2", "name": "acetylene", "formula": "C2H2", "smiles": "C#C", "spin": "singlet"}], "run_times": ["search over shapes, conformers and spins, with the learned potential OrbMol-v2, 3 runs (4 to 14 atoms): 14 to 47 s each on 4 vCPUs (AMD EPYC).", "PBE0-D3(BJ) relaxations and vibrations, in the DFT code, 3 runs (4 to 14 atoms): 8 to 60 s each on 4 vCPUs (AMD EPYC).", "single points in four functionals, with PBE0's charges and bond orders, in the DFT code, 4 runs (4 to 14 atoms): 18 to 65 s each on 4 vCPUs (AMD EPYC).", "CCSD(T) in a triple-zeta basis, and MP2 in a quadruple-zeta one, in the DFT code, 2 runs (14 atoms): 35 to 41 s each on 16 vCPUs (AMD EPYC).", "CCSD(T) in a triple-zeta basis, and MP2 in a quadruple-zeta one, in the DFT code (10 atoms): 8 s on 8 vCPUs (AMD EPYC).", "CCSD(T) in a triple-zeta basis, and MP2 in a quadruple-zeta one, in the DFT code (4 atoms): 8 s on 4 vCPUs (AMD EPYC).", "search for the saddle point, with the learned potential OrbMol-v2 (14 atoms): 71 s on 4 vCPUs (AMD EPYC).", "PBE0-D3(BJ) saddle search and vibrations, in the DFT code (14 atoms): 132 s on 4 vCPUs (AMD EPYC)."]}